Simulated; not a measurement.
{"formula": "LaMg2Al10", "space_group": "Fmmm", "property": "Bader charges", "method": {"name": "r²SCAN, with Bader's analysis of the density", "program": "our DFT code", "known_error": "In our tests on over 100 crystals, our DFT code's and VASP's mean charges of an element differed by 0.01 e in the median, and by about 0.3 e at most, in perchlorates, where our DFT code's match a calculation with all the electrons."}, "notes": ["Sites are numbered by element in the order of the structure's list, and are given only where an element's atoms differ by 0.05 e or more.", "A Bader charge is not an oxidation state: in a salt it's usually smaller, and in an alloy it also counts how the atoms share the space.", "Our own script averages the atoms' charges, and gives any maximum of the density on a bond between two like atoms of a non-metal or metalloid to those atoms.", "Electrons between the atoms, as in an electride, count as an atom's unless the density has a maximum there."], "values": {"mean_charges_e": {"La": 1.31, "Mg": 1.48, "Al": -0.43}, "charges_of_unlike_sites_e": {"Al1": -0.16, "Al2": -0.62, "Al3": -0.37}, "mean_basin_volumes_Å3": {"La": 23.6, "Mg": 6.2, "Al": 20.7}}, "structure": {"cell": {"a": 5.511, "b": 13.224, "c": 13.356}, "sites": [["La", "4a", 0, 0, 0], ["Mg", "8d", 0.25, 0, 0.25], ["Al", "8e", 0.25, 0.25, 0], ["Al", "16m", 0, 0.1141, 0.3923], ["Al", "16m", 0, 0.1818, 0.1758]], "relaxed_in": "r²SCAN", "starting_structure": "a calculated one from the Alexandria database"}, "ground_state": {"method": "r²SCAN", "program": "our DFT code", "energy_above_hull_meV_per_atom": 77, "magnetic_order": "none"}, "run_times": {"this_property": ["Our DFT code, r²SCAN single point with Bader charges (13 atoms, 360 k-points): 10 s on 16 vCPUs (Intel Xeon)."]}}